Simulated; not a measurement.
{"formula": "Ca8Zn3CoSi8O28", "space_group": "P-4", "property": "refractive index and optical absorption", "method": {"name": "r²SCAN+U by independent particles, moved to HSE06's gap, without excitons, local fields, phonons or spin–orbit coupling", "program": "dft", "known_error": "We have no test on magnets, and in our tests on 54 other crystals with direct gaps over 1.2 eV, it missed the refractive index measured below the gap by 3% on average."}, "notes": ["In a magnet one shift for all transitions is crude, and those within an ion's own shell, which colour many such crystals, are missing.", "The onsets share the error of HSE06's gap. In our tests on 44 magnetic insulators of 3d metals, HSE06 missed the measured gap, mostly an edge of absorption, by 0.7 eV on average, and was usually too wide.", "The remaining notes are on the crystal's structure and ground state.", "In our tests on oxides, the gap in r²SCAN with a U missed measured ones by 0.5 eV on average, and was about as often too wide as too narrow.", "r²SCAN+U can choose the wrong magnetic order, or give one to a crystal that really has none."], "caution": "The crystal's structure or ground state is in some doubt; see the notes after the results.", "structure": {"cell": {"a": 11.052, "c": 4.994}, "sites": [["Ca", "4h", 0.0815, 0.2501, 0.4963], ["Ca", "4h", 0.2497, 0.5818, 0.5017], ["Zn", "1a", 0, 0, 0], ["Zn", "2g", 0, 0.5, -0.0006], ["Co", "1c", 0.5, 0.5, 0], ["Si", "4h", 0.1089, 0.7501, 0.0656], ["Si", "4h", 0.2494, 0.3908, 0.9316], ["O", "4h", 0.0519, 0.6336, 0.2196], ["O", "4h", 0.0506, 0.8659, 0.2197], ["O", "4h", 0.1085, 0.75, 0.7457], ["O", "4h", 0.1331, 0.4483, 0.7777], ["O", "4h", 0.2489, 0.2496, 0.8163], ["O", "4h", 0.2501, 0.3924, 0.2514], ["O", "4h", 0.3655, 0.4476, 0.7761]], "relaxed_in": "r²SCAN+U (U = 2.3 eV on Co)", "starting_structure": "a calculated one from the Materials Project"}, "values": {"refractive_index_at_long_wavelengths": 1.68, "electronic_permittivity": 2.83, "refractive_index_at_589_nm": 1.7, "birefringence_at_long_wavelengths": 0.006, "birefringence_at_589_nm": 0.005, "abbe_number": 56, "onset_of_direct_absorption_at_1_per_μm_eV": 5.14, "onset_above_band_gap_eV": 0.69, "onset_of_direct_absorption_at_10_per_μm_eV": 6.81, "direct_absorption_at_589_nm_per_μm": 0, "efficiency_of_an_ideal_solar_cell_0.5_μm_thick_by_direct_absorption_percent": 0.0}, "ground_state": {"method": "r²SCAN+U", "program": "dft", "energy_above_hull_meV_per_atom": 9, "magnetic_order": "ferromagnetic", "kind_of_order_is_decided_in_this_method": false}, "notes_on_the_results": {"notes": ["Every transition is moved up by 0.80 eV, which makes the least direct gap 4.48 eV, as in HSE06. The band gap in HSE06 is 4.45 eV, and without phonons nothing is absorbed between the two. The calculated cell is nearly 2 copies of a smaller one, whose bands it folds together, so the least direct gap here may be an indirect gap of that smaller cell.", "The transition across r²SCAN+U's least direct gap, at Γ in this cell's folded zone, is forbidden or nearly so: its Kane energy 2|p|²/m is under 0.01 eV. The first transition at that point whose mean Kane energy is 1 eV or more lies 1.36 eV higher.", "Direct absorption that is under 1 per μm, but can still matter in a thick piece, begins at the least direct gap of 4.48 eV.", "Some polarisation reaches 1 per μm at 5.13 eV, and each has done so by 5.37 eV. But they don't all reach it at once until 6.02 eV. By axis, it is first reached at 5.13 eV across c and 5.37 eV along c.", "Up to 11 eV, the mean ε₂, smoothed by 0.1 eV, has a peak of 3.6 at 9.6 eV.", "The remaining notes are on the crystal's structure and ground state.", "The magnetic order is undecided, since the lowest states are too close to rank with confidence."]}, "run_times": {"this_property": ["HSE06 single point with band energies (48 atoms, 8 k-points, bands at 2 k-points, spin-polarised): 2.2 min on 16 vCPUs (AMD EPYC).", "r²SCAN+U single point with independent-particle optics (48 atoms, 64 k-points, 348 bands, k·p interpolation between the k-points, spin-polarised): 3.7 min on 16 vCPUs (AMD EPYC).", "r²SCAN+U single point with independent-particle optics (48 atoms, 64 k-points, 1 k-point for the optics, 124 empty bands, spin-polarised): 2.7 min on 16 vCPUs (AMD EPYC).", "Together these used 2.3 vCPU-hours."]}}